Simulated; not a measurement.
{"formula": "RbPaI6", "space_group": "C2/m", "property": "electric field gradients and quadrupole couplings", "method": {"name": "r²SCAN+rVV10", "program": "dft", "known_error": "In our tests on 74 crystals, 83 quadrupole couplings of various elements lay typically 10% from the measured ones, and within 25% four times in five, though small ones can be far off."}, "notes": ["The gradients are for atoms at rest. Vzz is the tensor's principal value of largest size. A coupling is the size of eQVzz/h, for the isotope's tabulated quadrupole moment Q (Stone, IAEA, INDC(NDS)-0833, 2021). A site's number counts its element's sites in the structure's order. The gradients are calculated with harder PAW data than usual, which can change the gradients at elements other than Pa by about a tenth.", "Spin–orbit coupling is left out, which can move the gradients at and beside Pa and I. In our tests it moved some heavy elements' by next to nothing, and Bi's in Bi₂Se₃ by over half.", "The remaining notes are on the crystal's structure and ground state.", "Few compounds of Pa have been made, so a missing competing phase is likelier than usual.", "Where empty 5f levels set the gap, that in r²SCAN+rVV10 can be far narrower than a hybrid functional's, and we haven't tested it against measurement.", "With spin–orbit coupling a gap in r²SCAN+rVV10 is usually too narrow, so it needn't be nearer the real one than the gap without."], "caution": "The crystal's structure or ground state is in some doubt; see the notes after the results.", "values": {"sites": {"Rb": {"Vzz_1e21_V_per_m2": -1.79, "asymmetry": 0.48, "isotope": "87Rb", "quadrupole_coupling_size_MHz": 5.78, "highest_NQR_line_MHz": 3.0}, "Pa": {"Vzz_1e21_V_per_m2": 4.57, "asymmetry": 0.42, "Vzz_axis": "at 44° to its shortest bond (to I)"}, "I1": {"Vzz_1e21_V_per_m2": 14.5, "asymmetry": 0.33, "isotope": "127I", "quadrupole_coupling_size_MHz": 241, "highest_NQR_line_MHz": 70.8}, "I2": {"Vzz_1e21_V_per_m2": 13.5, "asymmetry": 0.53, "isotope": "127I", "quadrupole_coupling_size_MHz": 225, "highest_NQR_line_MHz": 64.3}}}, "structure": {"cell": {"a": 9.03, "b": 11.819, "c": 7.258, "beta": 104.05}, "sites": [["Rb", "2a", 0, 0, 0], ["Pa", "2d", 0, 0.5, 0.5], ["I", "4i", 0.2174, 0, 0.6299], ["I", "8j", 0.1258, 0.3246, 0.781]], "relaxed_in": "r²SCAN+rVV10", "starting_structure": "a calculated one from the Alexandria database"}, "ground_state": {"method": "r²SCAN+rVV10", "program": "dft", "energy_above_hull_meV_per_atom": 0, "magnetic_order": "none"}, "notes_on_the_results": {"notes": ["The remaining notes are on the crystal's structure and ground state.", "The crystal's strongest bonds, judged by their lengths, formed layers before its relaxation, and now form a three-dimensional network."]}, "run_times": {"this_property": ["r²SCAN+rVV10 single point with electric field gradients (8 atoms, 120 k-points, 800 eV cutoff): 67 s on 16 vCPUs (Intel Xeon)."]}}